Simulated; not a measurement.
{"material": "amorphous SiO₂/largely crystalline HfO₂ with an oxide layer of 50% Li and 50% Ti", "family": "dipole layers between amorphous silica and largely crystalline hafnia", "design": {"dopant": "Li", "codopant": "Ti", "share": 50}, "added_cations_1e14_per_cm2": {"Li": 3.63, "Ti": 3.63}, "method": "Learned potentials made this structure. NEP89 quenched the two films, and PET-MAD relaxed them, and then, with every mass set to 25 u, melted the middle of the stack at 5000 K, held it at 3200 K for 4.5 ps, cooled it to 1400 K in 9 ps and then to 100 K, and relaxed it. r²SCAN at 500 eV (PAW, Γ point, dipole correction) then relaxed it for up to 12 steps, towards 0.12 eV/Å. Atoms tagged 0 stayed where the potentials put them, and those tagged 2 moved as one body. The undoped stacks' and crystalline oxides' values were calculated beforehand in the DFT code, with the same PAW files. A threshold shift is the vacuum step of a blank, which is the same stack with a layer of HfO₂, less this stack's.", "check_against_measurements": "This method missed its check: for six elements, differences between mean shifts were 0.32 V off, where 0.25 was allowed and predicting no change gives 0.44. That supports a large change's direction, and not its size. The other quantities are unchecked. No measured shift was compared for Li. Measured with Ti alone, in other stacks: about +0.25 V for 1 nm of its oxide (Maeng et al., Applied Physics Letters 96, 082905, 2010).", "limits": "There is no silicon channel, gate metal or fixed charge, and the layer was put at the interface by hand. The potentials have no explicit long-range electrostatics. PET-MAD's energies favour large dipoles more than r²SCAN's do, so it probably exaggerates differences between layers. The slab's free faces can set its gap. The melt's height is fixed by an assumed volume for each oxide, which the added thickness mostly repeats.", "note": "This is one small glass. Its step scatters from glass to glass by 0.6 to 1.2 V, depending on the layer, so only the mean of many is a prediction. A state's shares are as the DFT code divides it among the atoms, and another division would give other shares.", "zero_of_the_shifts": "The blank only adds HfO₂ to HfO₂, which should shift nothing, yet its vacuum step lies 0.26 ± 0.05 V from that of the stack with no layer, for an unknown cause. So the zero of these shifts is unsure by about that much, and those from the blank were mostly more negative than the measured ones.", "threshold_shift_of_all_cells_V": {"mean": -0.652, "standard_error": 0.075, "cells": 128, "mean_from_the_stack_with_no_layer": -0.387}, "r2SCAN": {"vacuum_step_hafnia_less_silica_eV": -0.327, "slab_gap_eV": 3.358, "highest_filled_state_shares": {"O": 0.95, "Si": 0.0, "Hf": 0.04, "Ti": 0.0, "Li": 0.0}, "lowest_empty_state_shares": {"O": 0.22, "Si": 0.01, "Hf": 0.04, "Ti": 0.73, "Li": 0.0}, "threshold_shift_V": -1.3, "largest_force_left_eV_per_angstrom": 0.06, "dopants": {"Li": {"effective_coordination_number": 2.73, "oxygen_bond_angstrom": 1.946, "share_of_its_oxygens_on_Si": 0.5, "share_of_its_oxygens_on_Hf": 0.6}, "Ti": {"effective_coordination_number": 4.48, "oxygen_bond_angstrom": 1.865, "share_of_its_oxygens_on_Si": 0.44, "share_of_its_oxygens_on_Hf": 0.56}}, "Si_O_Si_bridges": 41, "oxygens_on_one_Si": 14, "O_O_bonds": 0}, "structure_from_the_learned_potentials": {"cell_angstrom": [10.5, 10.5, 28.0], "elements": "O O O Si O Si Si Si O O O O O O Si O Si Si O O O O O O Si O Si O O Si Si Si O Si O O O Si Si O O O O O O O O Si O O O Si O Si O O O O O O Si O Si O Si O Si O Si O Si O O O O O O O Hf O O O O O O Hf Hf Hf O Hf O Hf O O Hf O O O O O O O O O O Hf O O Hf O O O O Hf O Hf Hf O O O O Hf O Hf O O Hf O O O Hf Hf O O Hf Hf Hf Hf O Hf Hf O O Hf O O O Ti O O O Li Ti O O Ti Li Ti O Li O Li", "tags": "101000111111111001111000110001010101111100111011101011100000001001110000112112112122122211111222121211211222112211112222212112211111212222212221111111111111111111", "positions_angstrom": [[5.384, 8.505, 11.845], [4.009, 0.845, 5.681], [8.281, 7.395, 12.304], [4.506, 9.771, 5.796], [3.148, 3.468, 6.149], [2.521, 4.906, 6.745], [8.897, 8.758, 11.679], [9.403, 2.932, 9.128], [5.473, 0.597, 12.045], [1.401, 8.689, 14.626], [9.83, 4.372, 15.12], [9.43, 8.076, 15.093], [4.46, 6.29, 10.597], [4.554, 0.354, 15.44], [5.624, 1.958, 12.933], [4.399, 2.02, 8.041], [7.486, 9.611, 5.988], [4.107, 3.649, 8.787], [1.804, 2.854, 14.216], [3.265, 7.097, 12.601], [7.686, 10.18, 14.255], [7.993, 0.663, 5.846], [10.472, 0.589, 6.231], [8.596, 8.468, 5.573], [6.097, 9.846, 11.279], [7.098, 6.001, 10.403], [9.773, 7.464, 6.129], [3.448, 8.718, 5.085], [9.188, 4.302, 8.259], [2.601, 1.799, 13.204], [3.411, 1.947, 6.744], [7.423, 6.09, 11.998], [0.634, 7.739, 5.24], [1.596, 3.059, 10.73], [2.069, 1.305, 7.402], [2.817, 7.72, 18.485], [2.308, 5.274, 14.719], [10.35, 9.149, 14.339], [4.754, 7.044, 12.038], [8.438, 3.03, 10.392], [2.666, 6.396, 6.037], [0.243, 10.16, 8.626], [9.505, 8.468, 10.222], [1.943, 1.812, 11.711], [1.441, 7.823, 9.702], [9.349, 5.873, 6.056], [5.784, 9.876, 9.693], [4.612, 4.793, 17.907], [10.053, 9.249, 12.714], [8.902, 1.745, 8.125], [7.7, 9.828, 11.49], [9.834, 4.478, 6.77], [5.504, 4.474, 9.031], [8.045, 3.243, 11.93], [0.456, 2.735, 9.604], [1.863, 9.152, 6.925], [10.144, 7.732, 7.706], [6.03, 9.548, 5.215], [9.42, 3.087, 5.965], [0.948, 4.583, 6.919], [9.185, 1.55, 6.524], [3.348, 5.159, 8.102], [5.718, 6.022, 9.578], [7.209, 9.273, 7.55], [2.166, 7.961, 5.811], [6.44, 3.024, 11.998], [0.16, 8.534, 9.059], [8.308, 4.8, 12.418], [1.078, 0.036, 7.286], [4.611, 9.432, 7.394], [5.838, 8.989, 8.348], [5.655, 7.423, 8.737], [5.935, 1.88, 17.158], [3.738, 8.003, 15.061], [1.543, 4.268, 22.863], [4.104, 2.462, 13.185], [5.528, 6.078, 17.441], [3.982, 0.759, 22.912], [9.586, 0.591, 17.385], [8.158, 4.079, 18.425], [1.578, 2.521, 20.906], [2.815, 2.141, 17.051], [1.542, 0.768, 22.859], [6.794, 7.762, 22.863], [1.509, 4.261, 16.989], [5.419, 4.262, 21.389], [0.171, 4.264, 21.387], [8.088, 6.011, 22.487], [8.162, 6.076, 16.892], [6.99, 2.438, 18.784], [5.537, 9.6, 17.343], [0.618, 4.647, 13.639], [4.361, 4.153, 16.429], [3.984, 4.261, 22.913], [5.419, 0.76, 21.39], [9.232, 0.764, 22.915], [0.442, 7.783, 19.364], [1.58, 9.512, 20.905], [8.182, 0.824, 18.84], [9.235, 4.263, 22.913], [8.302, 1.583, 16.026], [8.228, 7.798, 18.816], [9.551, 2.516, 21.097], [1.068, 4.236, 11.688], [6.507, 1.841, 14.261], [8.086, 9.51, 22.488], [9.556, 9.516, 21.099], [4.302, 2.51, 21.1], [6.922, 9.459, 18.812], [10.397, 2.442, 17.364], [6.829, 6.013, 20.904], [9.554, 6.013, 21.094], [0.356, 0.766, 19.166], [1.612, 6.135, 18.787], [5.783, 7.763, 19.313], [4.208, 0.721, 17.682], [8.084, 2.513, 22.49], [4.304, 9.51, 21.097], [6.83, 9.507, 20.906], [6.794, 4.265, 22.86], [1.544, 7.761, 22.857], [1.495, 2.452, 18.688], [1.58, 6.009, 20.901], [6.544, 0.334, 15.827], [3.04, 3.387, 9.964], [4.304, 6.01, 21.097], [0.168, 0.766, 21.39], [2.845, 0.723, 19.141], [0.474, 4.274, 19.25], [5.639, 4.157, 19.076], [1.7, 9.399, 18.762], [9.805, 4.462, 17.095], [9.236, 7.761, 22.91], [5.612, 0.744, 19.331], [0.171, 7.762, 21.385], [5.422, 7.76, 21.39], [2.835, 6.01, 22.485], [2.834, 2.512, 22.488], [3.984, 7.76, 22.914], [7.117, 6.11, 18.743], [2.836, 9.509, 22.487], [6.828, 2.511, 20.907], [6.791, 0.761, 22.86], [9.362, 7.808, 17.057], [8.986, 2.328, 12.861], [0.172, 9.384, 17.369], [0.757, 6.575, 13.231], [3.111, 9.72, 15.177], [10.218, 0.194, 14.923], [5.957, 6.176, 12.77], [2.558, 0.306, 13.738], [6.589, 5.792, 15.81], [2.677, 3.619, 15.877], [0.22, 6.311, 17.267], [2.724, 9.902, 16.958], [8.684, 1.135, 14.28], [1.25, 7.44, 11.554], [2.349, 7.042, 14.202], [8.037, 9.615, 16.978], [2.818, 6.682, 9.401], [3.258, 4.914, 18.733], [4.549, 7.85, 17.764]]}, "structure_after_r2SCAN": {"cell_angstrom": [10.5, 10.5, 28.0], "elements": "O O O Si O Si Si Si O O O O O O Si O Si Si O O O O O O Si O Si O O Si Si Si O Si O O O Si Si O O O O O O O O Si O O O Si O Si O O O O O O Si O Si O Si O Si O Si O Si O O O O O O O Hf O O O O O O Hf Hf Hf O Hf O Hf O O Hf O O O O O O O O O O Hf O O Hf O O O O Hf O Hf Hf O O O O Hf O Hf O O Hf O O O Hf Hf O O Hf Hf Hf Hf O Hf Hf O O Hf O O O Ti O O O Li Ti O O Ti Li Ti O Li O Li", "tags": "101000111111111001111000110001010101111100111011101011100000001001110000112112112122122211111222121211211222112211112222212112211111212222212221111111111111111111", "positions_angstrom": [[5.291, 8.489, 11.825], [4.009, 0.845, 5.681], [8.233, 7.367, 12.281], [4.506, 9.771, 5.796], [3.148, 3.468, 6.149], [2.521, 4.906, 6.745], [8.834, 8.739, 11.668], [9.376, 2.933, 9.134], [5.391, 0.576, 12.031], [1.265, 8.648, 14.626], [9.717, 4.336, 15.088], [9.278, 8.057, 15.081], [4.415, 6.278, 10.568], [4.377, 0.347, 15.421], [5.515, 1.944, 12.908], [4.399, 2.02, 8.041], [7.486, 9.611, 5.988], [4.09, 3.64, 8.793], [1.684, 2.836, 14.19], [3.184, 7.041, 12.58], [7.538, 10.172, 14.25], [7.993, 0.663, 5.846], [10.472, 0.589, 6.231], [8.596, 8.468, 5.573], [6.024, 9.824, 11.276], [7.057, 5.987, 10.402], [9.773, 7.464, 6.129], [3.448, 8.718, 5.085], [9.188, 4.302, 8.259], [2.488, 1.777, 13.186], [3.411, 1.947, 6.744], [7.36, 6.072, 11.997], [0.634, 7.739, 5.24], [1.555, 3.057, 10.717], [2.069, 1.305, 7.402], [2.608, 7.673, 18.448], [2.163, 5.267, 14.729], [10.219, 9.122, 14.346], [4.676, 7.022, 12.024], [8.392, 3.027, 10.382], [2.666, 6.396, 6.037], [0.243, 10.16, 8.626], [9.474, 8.475, 10.214], [1.86, 1.794, 11.682], [1.422, 7.822, 9.692], [9.349, 5.873, 6.056], [5.749, 9.876, 9.683], [4.409, 4.752, 17.926], [9.959, 9.244, 12.719], [8.902, 1.745, 8.125], [7.625, 9.79, 11.482], [9.834, 4.478, 6.77], [5.486, 4.464, 9.028], [7.953, 3.217, 11.915], [0.428, 2.736, 9.583], [1.863, 9.152, 6.925], [10.144, 7.732, 7.706], [6.03, 9.548, 5.215], [9.42, 3.087, 5.965], [0.948, 4.583, 6.919], [9.185, 1.55, 6.524], [3.348, 5.159, 8.102], [5.688, 6.016, 9.569], [7.209, 9.273, 7.55], [2.166, 7.961, 5.811], [6.347, 3.001, 11.97], [0.141, 8.541, 9.066], [8.227, 4.769, 12.413], [1.078, 0.036, 7.286], [4.611, 9.432, 7.394], [5.838, 8.989, 8.348], [5.655, 7.423, 8.737], [5.76, 1.844, 17.156], [3.614, 7.991, 15.028], [1.338, 4.226, 22.857], [3.99, 2.438, 13.142], [5.321, 6.038, 17.463], [3.776, 0.716, 22.906], [9.403, 0.556, 17.389], [7.962, 4.042, 18.419], [1.373, 2.479, 20.9], [2.639, 2.127, 17.078], [1.336, 0.726, 22.853], [6.589, 7.72, 22.857], [1.333, 4.255, 16.992], [5.214, 4.22, 21.383], [-0.034, 4.222, 21.381], [7.882, 5.969, 22.481], [7.948, 6.04, 16.87], [6.805, 2.401, 18.788], [5.342, 9.567, 17.33], [0.507, 4.636, 13.613], [4.17, 4.122, 16.44], [3.779, 4.218, 22.907], [5.214, 0.718, 21.384], [9.027, 0.721, 22.909], [0.241, 7.741, 19.354], [1.375, 9.47, 20.899], [7.988, 0.79, 18.835], [9.03, 4.22, 22.907], [8.14, 1.57, 16.022], [8.027, 7.761, 18.805], [9.345, 2.473, 21.091], [1.024, 4.237, 11.67], [6.36, 1.835, 14.26], [7.88, 9.468, 22.482], [9.35, 9.474, 21.093], [4.097, 2.468, 21.094], [6.72, 9.425, 18.804], [10.227, 2.407, 17.343], [6.624, 5.971, 20.898], [9.348, 5.971, 21.088], [0.156, 0.728, 19.154], [1.407, 6.091, 18.784], [5.583, 7.733, 19.302], [4.017, 0.687, 17.689], [7.879, 2.47, 22.484], [4.099, 9.467, 21.091], [6.625, 9.465, 20.9], [6.589, 4.222, 22.854], [1.338, 7.719, 22.851], [1.3, 2.418, 18.69], [1.375, 5.967, 20.895], [6.364, 0.329, 15.815], [3.0, 3.378, 9.945], [4.099, 5.968, 21.091], [-0.037, 0.724, 21.384], [2.651, 0.677, 19.145], [0.273, 4.229, 19.236], [5.429, 4.093, 19.074], [1.502, 9.353, 18.753], [9.615, 4.42, 17.065], [9.03, 7.719, 22.904], [5.414, 0.705, 19.324], [-0.034, 7.72, 21.379], [5.217, 7.718, 21.384], [2.63, 5.968, 22.479], [2.629, 2.47, 22.482], [3.779, 7.718, 22.908], [6.926, 6.083, 18.743], [2.63, 9.467, 22.481], [6.622, 2.469, 20.901], [6.586, 0.719, 22.854], [9.157, 7.771, 17.045], [8.869, 2.29, 12.851], [-0.025, 9.338, 17.368], [0.656, 6.557, 13.194], [2.958, 9.701, 15.171], [10.074, 0.161, 14.937], [5.888, 6.165, 12.753], [2.402, 0.285, 13.723], [6.354, 5.76, 15.846], [2.495, 3.587, 15.89], [0.003, 6.266, 17.27], [2.538, 9.874, 16.944], [8.552, 1.112, 14.294], [1.217, 7.392, 11.532], [2.23, 7.018, 14.183], [7.845, 9.59, 16.974], [2.804, 6.689, 9.39], [3.06, 4.871, 18.755], [4.36, 7.81, 17.767]]}, "run_times": ["melt and quench of 2 cells with the learned potential PET-MAD, 64 runs (162 atoms): 2,114 to 5,623 s each on 4 vCPUs (AMD EPYC, Intel Xeon).", "r²SCAN relaxation, 128 runs (162 atoms): 72 to 1,006 s each on 16 vCPUs (AMD EPYC, Intel Xeon).", "HSE06 single point, 4 runs (162 atoms): 407 to 1,090 s each on 16 vCPUs (AMD EPYC, Intel Xeon)."]}